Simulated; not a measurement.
{"formula": "Ag2BeSiSe4", "space_group": "I-4", "property": "Bader charges", "method": {"name": "r²SCAN, with Bader's analysis of the density", "program": "our DFT code", "known_error": "In our tests on over 100 crystals, our DFT code's and VASP's mean charges of an element differed by 0.01 e in the median, and by about 0.3 e at most, in perchlorates, where our DFT code's match a calculation with all the electrons."}, "notes": ["A Bader charge is not an oxidation state: in a salt it's usually smaller, and in an alloy it also counts how the atoms share the space.", "Our own script averages the atoms' charges, and gives any maximum of the density on a bond between two like atoms of a non-metal or metalloid to those atoms.", "The remaining notes are on the crystal's structure and ground state.", "r²SCAN puts Cu's and Ag's filled d levels too high, so such a compound's gap is typically 0.6 to 1.1 eV too narrow, and can close."], "structure": {"cell": {"a": 5.907, "c": 10.243}, "sites": [["Ag", "2a", 0, 0, 0], ["Ag", "2c", 0, 0.5, 0.25], ["Be", "2b", 0, 0, 0.5], ["Si", "2d", 0, 0.5, 0.75], ["Se", "8g", 0.1946, 0.2484, 0.6219]], "relaxed_in": "r²SCAN", "starting_structure": "a calculated one from the Alexandria database"}, "values": {"mean_charges_e": {"Ag": 0.36, "Be": 1.64, "Si": 2.19, "Se": -1.14}, "mean_basin_volumes_Å3": {"Ag": 22.5, "Be": 2.4, "Si": 8.7, "Se": 30.7}}, "ground_state": {"method": "r²SCAN", "program": "our DFT code", "energy_above_hull_meV_per_atom": 17, "magnetic_order": "none"}, "run_times": {"this_property": ["Our DFT code, r²SCAN single point with Bader charges (8 atoms, 245 k-points): 23 s on 4 vCPUs (AMD EPYC)."]}}